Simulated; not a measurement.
{"fragment": "SiI3N(CH3)2", "formula": "SiC2H6NI3", "face": "Ti₅Si₃(0001)", "about": "Part of a network of reactions for the thermal atomic layer deposition of Ti5Si3 on itself. The slab was cut from the crystal at rev-vdW-DF2's lattice (a = 7.444, c = 5.105 Å), and is 7.7 Å thick, with its lowest 53% of atoms held and Si and Ti outermost. In rev-vdW-DF2 it had the lowest surface energy of 13 endings of 3 low-index faces that aren't polar, each in its smallest cell, at chemical potentials midway between those of the film's equilibria with its two neighbouring solids. It's a magnet in rev-vdW-DF2, with up to 0.3 μB on an atom, and the learned potentials that proposed its structures take no spin. In rev-vdW-DF2's tests of this slab with Cl, CO and an adatom, a finer k-mesh than the energies' moved an energy of adsorption by up to 0.005 eV (0.2%), and more held layers by 0.08 eV (3.8%), where the percentages are of those energies' mean size. The moments lie in the slab's held underside, and the calculated crystal has none. They vary by a few μB a cell with the method and the k-mesh, at little cost in energy. r²SCAN+rVV10 would make the clean slab a stronger magnet, and 10 meV an atom lower than without spin, but that state isn't used.", "method": "Plane-wave PAW DFT. rev-vdW-DF2 made the structures and vibrations, from starts that learned potentials proposed, and r²SCAN+rVV10, optB88-vdW and RPBE are single points on those structures. optB88-vdW is close kin to rev-vdW-DF2, so their agreement shows little, and RPBE has no dispersion, so it binds large fragments too weakly. A star marks what is adsorbed. Each fragment is alone in its cell on a clean face, where a film that grows is crowded and rough. Energies are electronic, with no zero-point energy unless they say so. The slab is Ti54Si36, with its lowest 48 atoms held, in a cell of 1.44 nm² by 27.5 Å, with a dipole correction. Its k-mesh is 2×2 shifted for structures and 3×3 shifted for energies, which are extrapolated from a Gaussian smearing of 0.2 eV. Each energy had a search for lower electronic states. rev-vdW-DF2's also tested for a magnet, and the other methods have spin only where it found one. Free molecules and solids were relaxed in rev-vdW-DF2 too, in cells and meshes of their own, and each method has one cutoff for them and the slab. Atoms count as bonded within 1.22 times the sum of their covalent radii plus 0.1 Å, and hollows of different stacking aren't told apart. Wavenumbers are with the slab held still, so by the reduced mass the stretch of a bond to one of its atoms is too low, by up to about half where that atom is much the lighter.", "search": "The learned potential PET-MAD relaxed 112 starts, which were made by bringing the free molecule down onto the face, so a form that lies behind a barrier isn't among them. It then tried 96 changes to the lowest. Another learned potential relaxed 144 more starts. DFT relaxed 3 of the proposed structures.", "known_errors": ["Against 9 binding energies of H, O and small molecules on Ru, Rh and Ir, derived from measurements, the mean absolute error was 0.33 eV (29% of the mean size) in rev-vdW-DF2, 0.49 (43%) in r²SCAN+rVV10, 0.33 (29%) in optB88-vdW and 0.29 (25%) in RPBE. In rev-vdW-DF2, all of them were too strong. RPBE's error is mostly that of NH₃ and two alkanes, which it binds too weakly or not at all. In rev-vdW-DF2, 7 differences between them of over 0.2 eV (0.61 on average) were 25% off, and 100% had the right sign. So rev-vdW-DF2 missed our pass mark (0.2 eV and 25%, with differences under 50% off and 85% right in sign). Trends between faces are barely tested. No measured case had a halogen, a precursor or a large ligand, or was on Mo or a compound.", "A random 75 early fragments were searched again, about three times as hard and from another seed. In rev-vdW-DF2 that found a state over 0.1 eV lower (3% of a mean formation energy) in 6 of them, by at most 0.8 eV. The larger ones among them had had about 50 to 65 starts on PET-MAD, where later ones have 112."], "first_starts_that_became_something_else_on_PET-MAD": {"SiIN(CH3)2* + 2 I*": 31, "SiI2N(CH3)2* + I*": 15, "SiN(CH3)2* + 3 I*": 11}, "adsorption_energy_eV": {"reaction": "SiI3N(CH3)2(g) → SiI3N(CH3)2*", "rev-vdW-DF2": -2.0, "r²SCAN+rVV10": -2.03, "optB88-vdW": -2.04, "RPBE": -0.22, "range": "1.82 eV, 116% of their mean size (0.04 eV without RPBE)", "signs": "agree"}, "formation_energy_eV": {"reaction": "2 CH4(g) + NH3(g) + SiH4(g) + 3 HI(g) → SiI3N(CH3)2* + 6 H2(g)", "rev-vdW-DF2": -2.66, "r²SCAN+rVV10": -2.56, "optB88-vdW": -2.8, "RPBE": 0.0, "range": "2.80 eV, 140% of their mean size (0.24 eV without RPBE)", "signs": "too near zero to tell"}, "desorption": {"about": "Whole, by detailed balance with an ideal gas, assuming that every collision sticks with no barrier, on 15 sites a nm². It may react sooner. The adsorbate's atoms vibrate harmonically on a rigid slab, with imaginary modes and those under 50 cm⁻¹ raised to that, which understates the entropy of what is loosely bound.", "°C": [200, 300, 400], "rev-vdW-DF2_zero_point_change_on_adsorbing_eV": 0.02, "free_energy_of_adsorption_at_10_Pa_eV": {"rev-vdW-DF2": [-0.44, -0.13, 0.18], "r²SCAN+rVV10": [-0.47, -0.16, 0.15], "optB88-vdW": [-0.48, -0.17, 0.14]}, "log10_rate_constant_per_s": {"rev-vdW-DF2": [-1.1, 2.4, 4.9], "r²SCAN+rVV10": [-1.4, 2.1, 4.6], "optB88-vdW": [-1.6, 2.0, 4.5], "range": [0.5, 0.4, 0.4]}, "unbound_at_this_structure_or_too_weakly_bound_for_a_rate_in": ["RPBE"]}, "in_rev-vdW-DF2": {"bonded": "N to 1 Ti; I to 1 Ti (×2)", "bonds_to_the_slab_Å": {"N5–Ti(s)": [2.42], "I11–Ti(s)": [2.85], "I13–Ti(s)": [2.85]}, "own_bonds_Å": {"C1–N5": 1.5, "N5–C6": 1.5, "N5–Si10": 1.81, "Si10–I11": 2.5, "Si10–I12": 2.51, "Si10–I13": 2.51}, "bader_charge_e": -0.24, "bader_charges_e": {"C1": 0.25, "N5": -1.41, "C6": 0.25, "Si10": 1.68, "I11": -0.38, "I12": -0.4, "I13": -0.38}, "work_function_eV": {"clean": 4.54, "with_it": 4.05}, "d_band_centre_of_the_bonded_atoms_when_clean_eV": 0.95, "moment_of_the_cell_μB": {"clean": 2.07, "with_it": 1.26}, "largest_move_of_a_slab_atom_Å": 0.27, "wavenumbers_cm-1": "26 29 37 52 62 65 84 88 94 116 186 190 211 240 253 267 318 378 403 436 595 844 971 1069 1077 1129 1192 1382 1406 1412 1427 1429 1444 2917 2920 2991 2991 3026 3027", "poses_and_their_eV_above_it_on_the_structures_mesh": [["N to 1 Ti; I to 1 Ti (×2)", 0.0], ["I to 1 Ti (×3)", 0.07]], "structure_Å": "C1 0.00 0.00 2.91; H2 -0.83 0.45 2.36; H3 0.03 -1.07 2.67; H4 -0.16 0.14 4.00; N5 1.28 0.66 2.48; C6 1.21 2.10 2.92; H7 0.40 2.60 2.36; H8 2.15 2.61 2.68; H9 1.01 2.17 4.00; Si10 2.66 -0.14 3.33; I11 4.82 0.94 2.67; I12 2.35 0.04 5.82; I13 2.81 -2.55 2.67; Ti(s) 1.36 0.62 0.07; Ti(s) 4.58 0.61 -0.15; Ti(s) 2.98 -2.17 -0.15"}, "doubts": ["Some of these results are doubtful; see the notes after them."], "notes_on_the_results": {"doubts": ["It has no spin in r²SCAN+rVV10, which would make the slab a stronger magnet. Its energy includes rev-vdW-DF2's change with spin less the clean slab's, of 0.00 eV.", "It had the program's warning on its electronic state: unconfirmed state."]}, "run_times": ["a search for a fragment's poses with the learned potential PET-MAD (103 atoms): 1,525 s on 16 vCPUs (AMD EPYC).", "relaxations with a learned potential, and not DFT (103 atoms): 30 s on one shared H100.", "rev-vdW-DF2 relaxation of a slab, 4 runs (90 to 103 atoms): 360 to 2,751 s each on 16 vCPUs (AMD EPYC, Intel Xeon).", "rev-vdW-DF2 single point on a slab, with a search for lower electronic states, 4 runs (90 to 103 atoms): 89 to 3,225 s each on 16 vCPUs (AMD EPYC, Intel Xeon).", "r²SCAN+rVV10 single point on a slab, with a search for lower electronic states, 2 runs (90 to 103 atoms): 168 to 1,044 s each on 16 vCPUs (AMD EPYC, Intel Xeon).", "optB88-vdW single point on a slab, with a search for lower electronic states (90 atoms): 2,312 s on 16 vCPUs (Intel Xeon).", "RPBE single point on a slab, with a search for lower electronic states (90 atoms): 973 s on 16 vCPUs (AMD EPYC).", "rev-vdW-DF2 single point on a slab, with a search for lower electronic states, 2 runs (103 atoms): 1,715 to 2,801 s each on 32 vCPUs (AMD EPYC, Intel Xeon).", "rev-vdW-DF2 force constants of an adsorbate by finite differences in the DFT code, 3 runs (103 atoms): 2,160 to 3,545 s each on 16 vCPUs (Intel Xeon).", "optB88-vdW single point on a slab, with a search for lower electronic states (103 atoms): 1,991 s on 32 vCPUs (AMD EPYC).", "RPBE single point on a slab, with a search for lower electronic states (103 atoms): 973 s on 32 vCPUs (AMD EPYC)."]}